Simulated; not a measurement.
{"formula": "C17H12ClN3O5", "space_group": "P-1", "property": "spin–orbit splittings at the band edges", "method": {"name": "r²SCAN with spin–orbit coupling", "program": "dft", "known_error": "In our tests on 11 semiconductors with no atom heavier than tellurium, r²SCAN's split-off energies were typically 5% under the measured ones (in Carrier and Wei, arXiv:cond-mat/0403409), while its gaps are usually too narrow, and its spin splittings have had only one test against measurement (Sakano et al., arXiv:1205.3005)."}, "notes": ["The bands, and so the gap, were made self-consistent with spin–orbit coupling, with no atom moved.", "The crystal has an inversion, which with time reversal keeps every level twofold, so no band's spins are split.", "Coordinates of k are in the reciprocal axes of the conventional cell.", "The remaining notes are on the crystal's structure and ground state.", "In a crystal of molecules, the gap in r²SCAN+rVV10 was typically 35 to 45% narrower than by G₀W₀ in our tests."], "caution": "The crystal's structure or ground state is in some doubt; see the notes after the results.", "values": {"r²SCAN_gap_without_the_coupling_eV": 2.14, "r²SCAN_gap_with_the_coupling_eV": 2.14, "valence_top_at": "near k = (0.44, 0.4, −0.29)", "conduction_bottom_at": "zone-boundary point k = (0.5, 0, 0)", "valence_spin_splitting_meV": 0, "valence_spin_splitting_coefficient_α_eV_Å": 0, "conduction_spin_splitting_meV": 0, "conduction_spin_splitting_coefficient_α_eV_Å": 0}, "structure": {"cell": {"a": 8.184, "b": 9.746, "c": 10.885, "alpha": 99.61, "beta": 109, "gamma": 102.38}, "sites": [["C", "2i", 0.0142, 0.0745, 0.2905], ["C", "2i", 0.0859, 0.0953, 0.1912], ["C", "2i", 0.1126, 0.1374, 0.4232], ["C", "2i", 0.1816, 1.0031, 0.7463], ["C", "2i", 0.1704, 0.6993, 0.9359], ["C", "2i", 0.243, 0.77, 0.0715], ["C", "2i", 0.2821, 0.7132, 0.8633], ["C", "2i", 0.2969, 0.2269, 0.4866], ["C", "2i", 0.3383, 0.4631, 0.0987], ["C", "2i", 0.3538, 0.5765, 0.3917], ["C", "2i", 0.3476, 0.3365, 0.6054], ["C", "2i", 0.3935, 0.6921, 0.5012], ["C", "2i", 0.423, 0.8496, 0.1379], ["C", "2i", 0.434, 0.2124, 0.4389], ["C", "2i", 0.4652, 0.1401, 0.9362], ["C", "2i", 0.4822, 0.5655, 0.3334], ["C", "2i", 0.4618, 0.7937, 0.9256], ["H", "2i", 0.0342, 0.1222, 0.4857], ["H", "2i", 0.0324, 0.6316, 0.8896], ["H", "2i", 0.2071, 0.3944, 0.2792], ["H", "2i", 0.216, 0.0662, 0.9449], ["H", "2i", 0.2213, 0.4985, 0.1012], ["H", "2i", 0.2273, 0.659, 0.757], ["H", "2i", 0.294, 0.3562, 0.0301], ["H", "2i", 0.2894, 0.7042, 0.5397], ["H", "2i", 0.4242, 0.5418, 0.0691], ["H", "2i", 0.4049, 0.1229, 0.3538], ["H", "2i", 0.4521, 0.1967, 0.1316], ["H", "2i", 0.4767, 0.8985, 0.2444], ["O", "2i", 0.0705, 0.365, 0.592], ["O", "2i", 0.1954, 0.4724, 0.3414], ["O", "2i", 0.2562, 0.3579, 0.784], ["O", "2i", 0.2432, 1.0044, 0.6577], ["O", "2i", 0.4402, 0.448, 0.2299], ["N", "2i", 0.1436, 0.1173, 0.11], ["N", "2i", 0.2145, 0.3547, 0.6647], ["N", "2i", 0.2803, 0.0664, 0.8789], ["Cl", "2i", 0.1063, 0.7485, 0.1644]], "relaxed_in": "r²SCAN+rVV10", "starting_structure": "a measured one from the Crystallography Open Database"}, "ground_state": {"method": "r²SCAN+rVV10", "program": "dft", "energy_above_hull_meV_per_atom": 397, "magnetic_order": "none"}, "notes_on_the_results": {"notes": ["Without the coupling, the valence edge at the zone-boundary point k = (−0.5, 0.5, 0.5) has three levels within 234 meV. With it, the second pair of levels there lies 200 meV lower than the first, and the third 234 meV lower. The closest fit to one threefold level has a split-off energy of under 1 meV. That doesn't count as a value, since unrelated levels can fit so small an energy by chance.", "Without the coupling, the conduction edge isn't a threefold level that lies clear of the other bands, so it gets no split-off energy.", "The remaining notes are on the crystal's structure and ground state.", "The crystal's relaxation moved far from the starting structure."]}, "run_times": {"this_property": ["r²SCAN single point, 2 runs (76 atoms): 14 s (12 k-points) and 22 s (60 k-points) on 16 vCPUs (Intel Xeon).", "r²SCAN single point with band energies, 3 runs (76 atoms, 12 k-points): from 23 s (bands at 46 k-points) to 58 s (bands at 95 k-points) on 16 vCPUs (Intel Xeon), summing to 1.8 min.", "r²SCAN+SOC single point with band energies (76 atoms, 12 k-points, with a search for the band edges over many further k-points): 43 s on 16 vCPUs (Intel Xeon).", "Together these used 50 vCPU-minutes."]}}